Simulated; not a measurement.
{"formula": "Sr6YRh(BO3)6", "space_group": "R-3", "property": "point defect", "of": {"defect": "B vacancy"}, "method": {"name": "r²SCAN supercell at one k-point, searched from several starting structures in PBEsol, corrected for its size, and set against HSE06's band edges", "program": "VASP 6.6.1, with our DFT code for the band edges and the permittivity, and pydefect 0.10.1 for the correction"}, "notes": ["Charges from +1 to −3 were calculated, in a supercell of 128 atoms whose images lie 12.2 Å apart. There, at one mean-value k-point, away from Γ, VASP relaxed 35 defect structures with PBEsol, and then, with r²SCAN, the best at each charge that the defect held. A relaxation stops, often at its first step in the second functional, once it is predicted to gain under 4 meV more in the first or 8 meV in the second, and that gain is counted. One that runs out of steps may have up to 50 meV left. The size correction (after Kumagai and Oba) uses a static permittivity of 10.1 to 10.3 by axis.", "Each charge's spin was chosen at a k-point that splits degenerate levels, and in PBEsol unless another came close there, so a higher one may be the true one. Only the nearest neighbours are listed, so longer bonds may be left out.", "The remaining notes are on the crystal's structure and ground state.", "In our tests on compounds of Rh, Ir, Pd, Pt or Au with oxygen or a halogen, the gap in r²SCAN was typically 30 to 50% narrower than HSE06's, which may itself be too wide."], "caution": "Some of these results are doubtful; see the notes after them.", "values": {"stable_charges": null, "transition_levels": null, "formation_energy_with_fermi_level_at_valence_band_top_eV": null, "formation_energy_with_fermi_level_in_mid_gap_eV": null}, "structure": {"cell": {"a": 12.231, "c": 9.116}, "sites": [["Sr", "18f", 0.0427, 0.4708, 0.3034], ["Y", "3a", 0, 0, 0], ["Rh", "3b", 0, 0, 0.5], ["B", "18f", 0.0562, 0.1928, 0.2408], ["O", "18f", 0.0071, 0.2631, 0.1873], ["O", "18f", 0.0322, 0.8726, 0.1534], ["O", "18f", 0.0419, 0.1631, 0.3895]], "relaxed_in": "r²SCAN", "starting_structure": "a calculated one from the Materials Cloud three-dimensional crystals database, as copied in the data set Massive Atomic Diversity"}, "ground_state": {"method": "r²SCAN", "program": "our DFT code", "energy_above_hull_meV_per_atom": 0, "magnetic_order": "none"}, "notes_on_the_results": {"notes": ["The band edges are HSE06's, by our DFT code, 4.4 eV apart. Aligned by the mean electrostatic potential, HSE06's valence-band top lies 1.10 eV below r²SCAN's, and its conduction-band bottom 0.54 eV above r²SCAN's, whose gap is 2.75 eV with the supercell's settings. Unless it is said below, a deep level stays put while those edges move, so its depth changes by that edge's shift.", "The defect's levels aren't settled, since at a charge of +1 a run didn't finish or didn't settle.", "The study goes on without counting those runs of the defect, so none of the numbers below is settled. That leaves no calculated state at a charge of +1, though one there may be stable. It may lie far lower, so any formation energy below may be far too high, and any charge beyond those that were calculated is a guess. As the Fermi level rises through the gap, the defect's charge goes from 0 to −1, then −2, then −3. (0/−1) lies 2.00 eV above the valence-band top and 2.39 eV below the conduction-band bottom. (−1/−2) isn't settled: it comes out 2.08 eV above the valence-band top and 2.31 eV below the conduction-band bottom, but would move towards the trapped hole's level by as much as that one is too deep. The crossing (−1/−3) doesn't depend on that, and lies 2.44 eV above the valence-band top. (−2/−3) lies 2.81 eV above the valence-band top and 1.58 eV below the conduction-band bottom: its hole traps itself on and around one Rh (one with 6 O neighbours). That comes from the closed shell's own orbital, counted from the band edge, which avoids the self-interaction that spreads such a carrier. This level moves with that edge, so HSE06's shift is no part of its depth.", "At a charge of −3, its 3 nearest O (at first 1.36 to 1.39 Å away) move by 0.2 to 0.8 Å outwards. At a charge of −1, with two unpaired electrons and 86% of the atoms' spin on two O and one Rh, its 3 nearest O (at first 1.36 to 1.39 Å away) move by 0.1 to 0.6 Å outwards. At a charge of 0, with one unpaired electron and 92% of the atoms' spin on one Rh and one O, one O atom nearby moves 1.1 Å, and then has 1 O at 1.51 Å. At a charge of −2 the defect has the trapped hole. 53% of its orbital is on one Rh, with 36% on one O nearby. The Rh's 6 bonds to O, of 1.97 to 2.17 Å, shorten by between 0.01 and 0.11 Å.", "Formation energy, not settled: 2.79 eV with the Fermi level in mid-gap (3.11 eV at the valence-band top and −3.18 eV at the conduction-band bottom), under the conditions of growth that favour the defect most, with a chemical potential, counted from the element at 0 K, of −5.52 eV for B, in equilibrium with O₂ gas at 1000 K and 1 bar, solid Sr₃(BO₃)₂ from the Materials Project and solid YRhO₃ from the Materials Project. Under the conditions that favour it least, it costs 1.53 eV more. Where the energy is below zero, the defect would form until it had moved the Fermi level.", "At a charge of 0 the defect can capture an electron from the conduction-band bottom, which frees 2.39 eV. Its luminescence isn't settled, since the run at a charge of −1 with the atoms held didn't finish.", "At a charge of +1 at least one starting structure didn't settle, or rearranged the whole cell, and is left out. At a charge of −1 or above, the vacancy's holes can bond the anions around it in many ways. So further starting structures brought those anions together, or moved one towards the empty site. The most promising new structures, if any, were also relaxed in r²SCAN, and count where it finds them clearly lower. A still lower one isn't ruled out. The spin isn't settled, since with no unpaired electrons the charge of −1 lies only about 0.08 eV higher than with two."], "on_the_method": {"known_error": "This sort of defect wasn't checked systematically, but donors' levels deeper than 0.1 eV were 0.4 eV from measured ones on average, and anion vacancies' 0.6 eV; formation energies were 0.5 eV off for Schottky and Frenkel pairs, nearly all in halides, and a like calculation of neutral oxygen vacancies was 0.8 eV off."}}, "run_times": {"this_property": ["Our DFT code, r²SCAN single point (32 atoms, 3×3×3 k-mesh): 12 s on 4 vCPUs (AMD EPYC).", "Our DFT code, HSE06 single point with band energies (32 atoms, 3×3×3 k-mesh, bands at 2 k-points): 1.7 min on 16 vCPUs (AMD EPYC).", "Our DFT code, r²SCAN single point with band energies (32 atoms, 4×4×4 k-mesh, bands at 4 k-points): 8 s on 16 vCPUs (AMD EPYC).", "Our DFT code, r²SCAN DFPT Γ-point phonons, permittivity and Born charges with their ground state (32 atoms, 54 k-points, further k-points of its own for the field's response): 95 s on 16 vCPUs (AMD EPYC).", "pydefect, finite-size charge corrections, 41 runs: 2 to 5 s each on 4 vCPUs, summing to 98 s.", "Its runs, timed or not, include those on the perfect crystal, and any on an element, but not those behind its hull of competing phases."]}}